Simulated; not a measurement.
{"formula": "HfGe", "space_group": "Cmcm", "property": "electric field gradients and quadrupole couplings", "method": {"name": "r²SCAN", "program": "dft", "known_error": "In our tests on 74 crystals, 83 quadrupole couplings of various elements lay typically 10% from the measured ones, and within 25% four times in five, though small ones can be far off."}, "notes": ["The gradients are for atoms at rest. Vzz is the tensor's principal value of largest size. A coupling is the size of eQVzz/h, for the isotope's tabulated quadrupole moment Q (Stone, IAEA, INDC(NDS)-0833, 2021).", "Spin–orbit coupling is left out, which can move the gradients at and beside Hf. In our tests it moved some heavy elements' by next to nothing, and Bi's in Bi₂Se₃ by over half."], "caution": "Some of these results are doubtful; see the notes after them.", "values": {"sites": {"Hf": {"Vzz_1e21_V_per_m2": -3.76, "asymmetry": 0.17, "isotope": "177Hf", "quadrupole_coupling_size_MHz": 306, "highest_NQR_line_MHz": 65.5}, "Ge": {"Vzz_1e21_V_per_m2": -6.47, "asymmetry": 0.57, "Vzz_axis": "along a", "isotope": "73Ge", "quadrupole_coupling_size_MHz": 30.7, "highest_NQR_line_MHz": 4.98}}}, "structure": {"cell": {"a": 3.747, "b": 10.025, "c": 3.858}, "sites": [["Hf", "4c", 0, 0.1428, 0.25], ["Ge", "4c", 0, 0.4108, 0.25]], "relaxed_in": "r²SCAN", "starting_structure": "a calculated one from the Alexandria database"}, "ground_state": {"method": "r²SCAN", "program": "dft", "energy_above_hull_meV_per_atom": 23, "magnetic_order": "none"}, "notes_on_the_results": {"notes": ["By Löwdin's projections, Ge's p orbital along the axis of Vzz holds 1.09 electrons, and the two across it 0.95 each on average. These counts move charge from anions to cations, so they compare only between sites with like neighbours, and to about 0.03 electron. In our tests an imbalance of under 0.2 electron followed the gradient poorly.", "At Hf, a coarser mesh of k-points may change the gradient by up to a quarter, or by 0.04 × 10²¹ V/m² where it is small.", "The remaining notes are on the crystal's structure and ground state.", "Another structure of this formula, one built by analogy with a form of ZrGe, in space group Pnma, lies 21 meV per atom below the crystal."]}, "run_times": {"this_property": ["r²SCAN single point with electric field gradients, 2 runs (4 atoms): 14 s (5,400 k-points) and 26 s (13,794 k-points) on 16 vCPUs (AMD EPYC).", "r²SCAN single point (4 atoms, 2,880 k-points): 66 s on 4 vCPUs (AMD EPYC).", "Together these used 15 vCPU-minutes."]}}